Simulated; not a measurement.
{"conductor": "Mo (bcc)", "boundary": "Σ57 (871)[-111] symmetric tilt boundary", "disorientation_deg": 13.2, "series": ["The resistance of grain boundaries in Mo (bcc): symmetric tilt about [-111]", "The resistance of the Σ57 (871)[-111] symmetric tilt boundary in cubic conductors"], "method": "Landauer transmission at zero bias between two semi-infinite perfect crystals, from plane-wave PAW DFT in our DFT code, in r²SCAN, PBEsol and LAK (the meta-GGA of Lebeda, Aschebrock and Kümmel), all on one structure. The junction's potential comes from a slab of 198 atoms, with about 15 Å or more of each crystal, k-points that span 38 Å or more, a Gaussian smearing of 0.1 eV and no search for lower electronic states. The program then solved that slab again with Fermi–Dirac occupations at 300 K, on k-points that it chose for an error of 1% in the resistance (164 inequivalent ones in r²SCAN, where the table of runs counts the first run's). Each crystal's potential comes from a bulk run of its own. The plane waves fade out smoothly around 450 eV in r²SCAN, 300 eV in PBEsol and 570 eV in LAK. The conductance per area, G, is averaged over the electrons' energies at 300 K, with the atoms at rest, and is summed over 633 inequivalent k-points in r²SCAN, which the program refined. With G₁ and G₂ the perfect crystals' ballistic conductances, the specific resistance is 1/G − (1/G₁ + 1/G₂)/2, a formula that takes the arriving electrons' directions to be randomised. 1 fΩ m² is 10⁻¹⁵ Ω m².", "structure_found_by": "The clean boundary is flat, ordered and at 0 K. 1,609 trials on interatomic potentials, ranked by the learned potential PET-MAD, proposed its forms. r²SCAN relaxed the best in a periodic bicrystal, whose boundaries are about 17 Å apart, and this is the lowest that ended soundly, or the simplest that ties with it. It was then set between two perfect crystals at r²SCAN's lattice, which were held at the offset of that bicrystal's grains, and r²SCAN relaxed the 29 Å between them again, in a slab with about 7 Å or more of each.", "tests": "On 15 ordered grain boundaries in 11 conductors, 25 Å of each crystal in the slab changed the resistance by at most 0.5%. Relaxing a region about 10 Å thicker around each of those boundaries changed its resistance by at most 2%. As a second code, SIESTA with TBtrans repeated 200 of our smaller ordered boundaries in PBEsol, on the same structures and by the same formula. Of those, 95 had a guest, and 183 were drawn at random. It gave no result on 2 more. Our DFT code's whole resistance differed from SIESTA's by a median 1.3%, and by at most 20%.", "lab_check": "This method missed its lab check. As a share of what measured polycrystals show for each boundary crossed, which is itself uncertain by up to twofold, the median resistance of clean coincidence boundaries was about 90% in Al, 20% in Cu and 20% in Ni. Against less certain measurements it was about 50% in Au and 80% in Mo. Aluminium's coherent twin resisted 9 times as much as in its one measurement, in each of two programs. Earlier studies by this method missed too, as real boundaries in bulk metals resisted more than the calculated ones.", "results": {"r²SCAN": {"specific_resistance_fOhm_m2": 0.575, "conductance_per_fOhm_m2": 0.6979, "perfect_crystal's_ballistic_conductance_per_fOhm_m2": 1.17, "percent_of_channels_reflected": 40.2, "program's_estimate_of_the_k_sum's_error_in_the_conductance_percent": 0.8}, "PBEsol": {"specific_resistance_fOhm_m2": 0.547, "conductance_per_fOhm_m2": 0.727, "perfect_crystal's_ballistic_conductance_per_fOhm_m2": 1.21, "percent_of_channels_reflected": 39.8, "program's_estimate_of_the_k_sum's_error_in_the_conductance_percent": 0.8}, "LAK": {"specific_resistance_fOhm_m2": 0.61, "conductance_per_fOhm_m2": 0.6661, "perfect_crystal's_ballistic_conductance_per_fOhm_m2": 1.12, "percent_of_channels_reflected": 40.6, "program's_estimate_of_the_k_sum's_error_in_the_conductance_percent": 0.8}}, "range_across_methods_as_percent_of_their_mean": 10.8, "resistivity_that_one_such_boundary_across_a_line_every_10_nm_would_add_uOhm_cm": {"r²SCAN": 5.75, "PBEsol": 5.47, "LAK": 6.1}, "copper_calculated_likewise": {"boundary": "Σ5 (210)[001] symmetric tilt boundary", "specific_resistance_fOhm_m2": {"r²SCAN": 0.142, "PBEsol": 0.14, "LAK": 0.146}, "this_boundary's_over_that": {"r²SCAN": 4.0, "PBEsol": 3.9, "LAK": 4.2}}, "the_boundary": {"about": "In r²SCAN, for the clean boundary in the periodic bicrystal. A bond joins atoms within 3.8 Å. An atom is disturbed if its neighbours lie, as a root mean square, over a tenth of the shortest bond from their places in either grain.", "lattice_constants_A": [3.151, 3.151, 3.151], "energy_J_m2": 1.573, "excess_volume_A3_per_A2": 0.18, "repeat's_area_A2": 53.0, "the_boundary's_plane_is": "a glide plane", "disturbed_atoms_per_nm2": 22.6, "net_bonds_missing_per_nm2": 3.8, "shortest_distances_A": {"bicrystal": {"Mo–Mo": 2.47}, "bulk": {"Mo–Mo": 2.73}}}, "its_electrons": {"method": "r²SCAN", "percent_reflected_at_0.15_eV_below_the_Fermi_level_at_it_and_0.15_eV_above": [39, 40, 42], "least_and_most_Bader_charge_e": {"between_the_crystals": {"Mo": [-0.12, 0.07]}, "in_the_lower_crystal": {"Mo": 0.01}}}, "structure": {"repeat_in_the_plane_A": [[2.7287, 0.0, 0.0], [0.0, 19.4227, 0.0]], "lower_crystal": {"fills_the_heights_below_A": 2.453, "vectors_A": [[2.7287, 0.0, 0.0], [0.0, 19.4227, 0.0], [-0.9096, 2.5556, 0.2951]], "atoms_A": [["Mo", 2.501, 13.289, 8.207]]}, "atoms_between_A": [["Mo", 0.686, 3.571, 2.598], ["Mo", 2.506, 6.126, 2.889], ["Mo", 1.592, 8.687, 3.185], ["Mo", 0.675, 11.247, 3.482], ["Mo", 2.487, 13.804, 3.786], ["Mo", 1.578, 16.354, 4.085], ["Mo", 0.673, 18.9, 4.381], ["Mo", 2.5, 2.024, 4.668], ["Mo", 1.601, 4.578, 4.952], ["Mo", 0.69, 7.144, 5.239], ["Mo", 2.497, 9.716, 5.533], ["Mo", 1.58, 12.282, 5.842], ["Mo", 0.665, 14.838, 6.158], ["Mo", 2.487, 17.382, 6.465], ["Mo", 1.588, 0.497, 6.759], ["Mo", 0.697, 3.039, 7.031], ["Mo", 2.522, 5.597, 7.292], ["Mo", 1.596, 8.173, 7.571], ["Mo", 0.672, 10.748, 7.885], ["Mo", 2.48, 13.309, 8.211], ["Mo", 1.567, 15.861, 8.544], ["Mo", 0.666, 18.401, 8.854], ["Mo", 2.506, 1.508, 9.139], ["Mo", 1.619, 4.048, 9.374], ["Mo", 0.706, 6.62, 9.607], ["Mo", 2.506, 9.207, 9.905], ["Mo", 1.57, 11.776, 10.252], ["Mo", 0.652, 14.31, 10.59], ["Mo", 2.462, 16.882, 10.936], ["Mo", 1.578, 0.003, 11.258], ["Mo", 0.709, 2.528, 11.513], ["Mo", 2.556, 5.078, 11.687], ["Mo", 1.631, 7.662, 11.899], ["Mo", 0.679, 10.248, 12.26], ["Mo", 2.451, 12.722, 12.674], ["Mo", 1.521, 15.278, 12.929], ["Mo", 0.626, 17.936, 13.349], ["Mo", 2.521, 1.066, 13.687], ["Mo", 1.68, 3.611, 13.864], ["Mo", 0.783, 6.164, 13.934], ["Mo", 2.583, 8.753, 14.17], ["Mo", 1.479, 11.095, 14.868], ["Mo", 0.536, 13.603, 15.038], ["Mo", 2.332, 16.202, 15.183], ["Mo", 1.58, 19.113, 15.828], ["Mo", 1.759, 7.438, 16.081], ["Mo", 2.685, 4.886, 16.109], ["Mo", 0.836, 2.289, 16.119], ["Mo", 2.2, 12.0, 17.301], ["Mo", 1.321, 14.598, 17.311], ["Mo", 0.394, 17.15, 17.339], ["Mo", 0.215, 9.402, 17.592], ["Mo", 0.967, 6.49, 18.237], ["Mo", 1.9, 3.892, 18.381], ["Mo", 0.115, 1.384, 18.551], ["Mo", 1.218, 18.464, 19.249], ["Mo", 2.148, 15.875, 19.486], ["Mo", 0.315, 13.322, 19.556], ["Mo", 1.157, 10.778, 19.733], ["Mo", 1.991, 8.224, 20.07], ["Mo", 0.156, 5.566, 20.491], ["Mo", 1.086, 3.011, 20.746], ["Mo", 2.044, 0.536, 21.16], ["Mo", 0.267, 17.373, 21.52], ["Mo", 1.192, 14.789, 21.733], ["Mo", 2.074, 12.24, 21.907], ["Mo", 0.213, 9.714, 22.161], ["Mo", 1.097, 7.171, 22.483], ["Mo", 2.016, 4.599, 22.829], ["Mo", 0.206, 2.064, 23.168], ["Mo", 1.141, 18.919, 23.515], ["Mo", 2.07, 16.331, 23.813], ["Mo", 0.255, 13.759, 24.045], ["Mo", 1.142, 11.219, 24.28], ["Mo", 2.03, 8.69, 24.566], ["Mo", 0.202, 6.149, 24.876], ["Mo", 1.116, 3.598, 25.209], ["Mo", 2.036, 1.037, 25.535], ["Mo", 0.232, 17.884, 25.848], ["Mo", 1.158, 15.308, 26.127], ["Mo", 2.061, 12.75, 26.389], ["Mo", 0.223, 10.209, 26.661], ["Mo", 1.123, 7.67, 26.955], ["Mo", 2.029, 5.127, 27.262], ["Mo", 0.215, 2.57, 27.577], ["Mo", 1.133, 0.005, 27.886], ["Mo", 2.054, 16.855, 28.18], ["Mo", 0.236, 14.289, 28.467], ["Mo", 1.136, 11.735, 28.751], ["Mo", 2.037, 9.188, 29.038], ["Mo", 0.214, 6.643, 29.335], ["Mo", 1.123, 4.093, 29.633], ["Mo", 2.039, 1.536, 29.937], ["Mo", 0.228, 18.399, 30.235], ["Mo", 1.141, 15.837, 30.53], ["Mo", 2.051, 13.283, 30.822]], "upper_crystal": {"fills_the_heights_above_A": 30.967, "vectors_A": [[-2.7287, 0.0, 0.0], [0.0, -19.4227, 0.0], [0.9096, -2.5556, 0.2951]], "atoms_A": [["Mo", 0.227, 6.133, 24.917]]}}, "run_times": ["r²SCAN relaxation between two leads, in our DFT code (144 atoms): 27 s on one H200.", "r²SCAN transmission in our DFT code (198 atoms): 1,670 s on one H200.", "PBEsol transmission in our DFT code (198 atoms): 475 s on one H200.", "LAK transmission in our DFT code (198 atoms): 2,077 s on one H200."]}